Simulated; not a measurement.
{"formula": "ZrRhSi", "space_group": "Pnma", "property": "electric field gradients and quadrupole couplings", "method": {"name": "r²SCAN", "program": "dft", "known_error": "In our tests on 74 crystals, 83 quadrupole couplings of various elements lay typically 10% from the measured ones, and within 25% four times in five, though small ones can be far off."}, "notes": ["The gradients are for atoms at rest. Vzz is the tensor's principal value of largest size. A coupling is the size of eQVzz/h, for the isotope's tabulated quadrupole moment Q (Stone, IAEA, INDC(NDS)-0833, 2021)."], "caution": "Some of these results are doubtful; see the notes after them.", "structure": {"cell": {"a": 6.576, "b": 3.929, "c": 7.431}, "sites": [["Zr", "4c", 0.0176, 0.25, 0.1867], ["Rh", "4c", 0.1471, 0.25, 0.5669], ["Si", "4c", 0.2762, 0.25, 0.8859]], "relaxed_in": "r²SCAN", "starting_structure": "a calculated one from the Open Quantum Materials Database"}, "values": {"sites": {"Zr": {"Vzz_1e21_V_per_m2": -3.82, "asymmetry": 0.11, "Vzz_axis": "towards a neighbouring Rh", "isotope": "91Zr", "quadrupole_coupling_size_MHz": 16.2, "highest_NQR_line_MHz": 4.86}, "Rh": {"Vzz_1e21_V_per_m2": -3.42, "asymmetry": 0.7}, "Si": {"Vzz_1e21_V_per_m2": 0.54, "asymmetry": 0.5}}}, "ground_state": {"method": "r²SCAN", "program": "dft", "energy_above_hull_meV_per_atom": 0, "magnetic_order": "none"}, "notes_on_the_results": {"notes": ["At Rh and Si, a coarser mesh of k-points may change the gradient by up to a quarter, or by 0.04 × 10²¹ V/m² where it is small."]}, "run_times": {"this_property": ["r²SCAN single point with electric field gradients (12 atoms, 924 k-points): 7 s on 16 vCPUs (AMD EPYC).", "r²SCAN single point with electric field gradients (12 atoms, 450 k-points): 14 s on 4 vCPUs (AMD EPYC).", "Together these used 2.8 vCPU-minutes."]}}